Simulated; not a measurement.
{"formula": "BaRhBi2", "space_group": "Cmcm", "property": "orbital make-up of the electronic states", "method": {"name": "r²SCAN+rVV10, with Löwdin's projections of the states", "program": "our DFT code", "known_error": "In our tests on 61 crystals, our DFT code and VASP agreed within 0.05 eV on a centre and 1 point on a share nine times in ten, but another choice of orbitals often changes a share by 10 to 60% of itself, and typically moves a centre by 0.1 eV, or by 0.3 for an early metal's d and 0.7 for a metal's p."}, "notes": ["Our DFT code projects the states on free atoms' orbitals, made orthogonal by Löwdin's method, and our own script averages over energy, so counts and shares are approximate.", "A shell's centre is the mean energy of the middle 80% of its filled states, over all its element's atoms, and its marks are the means around their 10% and 90% points. Its count includes its share of the bonds, so a formally empty shell has one too.", "Energies are from the Fermi level, and states are counted down to −12 eV, or −17 for Ba 5p, Bi 6s and Bi 6p. A shell may have gaps between its marks, so its centre is a mean and needn't be a level. Weight in a distant band can pull a mark far out, and the centre too.", "Densities of states are of both spins, and are converged to about 5%, except beside narrow peaks and in dips. Those at the Fermi level are averaged over about 0.1 eV, so beside a steep edge they take in its tail.", "The rest of the states lies in shells that aren't named, such as most elements' outer s, or in no orbital, as between the atoms. Most metals' empty p shells aren't projected on, so their neighbours' counts and shares take in part of that weight.", "The empty d shell of Ba is projected on for the shares, and not for the counts.", "The d shell of Ba is wide enough to take in part of the neighbours' states, so its weight at the Fermi level can be too high.", "These states are calculated without spin–orbit coupling, which would split Ba 5p and Bi 6p."], "values": {"filled_shells": {"Ba 5p": {"electrons_per_atom": 6.0, "centre_eV": -13.88, "lower_mark_eV": -14.1, "upper_mark_eV": -13.3}, "Rh 4d": {"electrons_per_atom": 8.6, "centre_eV": -2.18, "lower_mark_eV": -3.8, "upper_mark_eV": -0.8}, "Bi 6s": {"electrons_per_atom": 1.8, "centre_eV": -11.04, "lower_mark_eV": -12.3, "upper_mark_eV": -7.2}, "Bi 6p": {"electrons_per_atom": 3.6, "centre_eV": -2.77, "lower_mark_eV": -5.4, "upper_mark_eV": -0.7}}, "states_at_the_fermi_level_per_eV_per_atom": 0.46, "mean_states_per_eV_per_atom_in_ranges_from_the_fermi_level": {"−1.5 to 0 eV": 0.76, "−0.3 to 0 eV": 0.47, "0 to 0.3 eV": 0.45, "0 to 1.5 eV": 0.46}, "shares_at_the_fermi_level_percent": {"Bi 6p": 40, "Rh 4d": 36, "Ba 5d": 14, "Bi 6s": 5, "the rest": 5}, "states_at_the_fermi_level_per_eV_per_atom_of_its_element": {"Ba 5d": 0.26, "Rh 4d": 0.66, "Bi 6s": 0.044, "Bi 6p": 0.37}}, "structure": {"cell": {"a": 4.967, "b": 19.114, "c": 4.981}, "sites": [["Ba", "4c", 0, 0.1079, 0.25], ["Rh", "4c", 0, 0.3117, 0.25], ["Bi", "4c", 0, 0.4503, 0.25], ["Bi", "4c", 0, 0.7496, 0.25]], "relaxed_in": "r²SCAN+rVV10", "starting_structure": "a calculated one from the Alexandria database"}, "ground_state": {"method": "r²SCAN+rVV10", "program": "our DFT code", "energy_above_hull_meV_per_atom": 0, "magnetic_order": "none"}, "notes_on_the_results": {"notes": ["Within 1.5 eV of the Fermi level the density of states, per eV and atom and averaged over about 0.1 eV, is highest (1.07) at −1.40 eV. Within 1.5 eV of the Fermi level it is lowest (0.36) at +0.65 eV."]}, "run_times": {"this_property": ["Our DFT code, r²SCAN+rVV10 single point with density of states, 2 runs (8 atoms, 448 k-points, 2,548-point k-mesh for the density of states): 45 to 48 s each on 16 vCPUs (AMD EPYC).", "Of these, the runs added for the analysis of the shells (methods run: r²SCAN+rVV10) used 13 vCPU-minutes.", "Of these, the runs added for the analysis of the Fermi level (methods run: r²SCAN+rVV10) used 12 vCPU-minutes.", "A calculation may also rest on runs that weren't added for it."]}}